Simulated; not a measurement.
{"formula": "KPaO2S", "space_group": "P4mm", "property": "effective masses", "method": {"name": "r²SCAN without spin–orbit coupling or phonons, as the bare bands' conductivity masses, averaged over each edge's carriers at 300 K", "program": "The DFT code and BoltzTraP2 26.3.1"}, "notes": ["A carrier's mass is the harmonic mean over directions.", "The distance to the next band is the least at one k-point, among the states within 0.1 eV of the edge.", "A density-of-states mass gives the effective density of states at 300 K, and can lie under the conductivity mass where a band isn't parabolic.", "In reality an actinide's 5f bands are much changed by spin–orbit coupling and by correlation, which are left out, so the figures for any edge that is made of them are only a rough guide.", "The remaining notes are on the crystal's structure and ground state.", "Few compounds of Pa have been made, so a missing competing phase is likelier than usual.", "Where empty 5f levels set the gap, that in r²SCAN can be far narrower than a hybrid functional's, and we haven't tested it against measurement.", "With spin–orbit coupling a gap in r²SCAN is usually too narrow, so it needn't be nearer the real one than the gap without."], "caution": "Some of these results are doubtful; see the notes after them.", "structure": {"cell": {"a": 4.297, "c": 5.473}, "sites": [["K", "1a", 0, 0, 0], ["Pa", "1b", 0.5, 0.5, 0.4217], ["O", "2c", 0.5, 0, 0.3973], ["S", "1b", 0.5, 0.5, 0.9147]], "relaxed_in": "r²SCAN", "starting_structure": "a calculated one from the Alexandria database"}, "values": {"electron_mass_mₑ": 11, "electron_masses_by_direction_mₑ": {"in the ab plane": 9.7, "along c": 14}, "electron_density_of_states_mass_mₑ": 8.5, "effective_density_of_conduction_states_at_300_K_per_cm3": 6.3e+20, "conduction_bottom_at": "A", "distance_to_the_next_conduction_band_eV": 0.04, "hole_mass_mₑ": 1.3, "hole_masses_by_direction_mₑ": {"in the ab plane": 1.2, "along c": 1.7}, "hole_density_of_states_mass_mₑ": 2.1, "effective_density_of_valence_states_at_300_K_per_cm3": 7.7e+19, "valence_top_at": "Γ", "distance_to_the_next_valence_band_eV": 0.0}, "ground_state": {"method": "r²SCAN", "program": "dft", "energy_above_hull_meV_per_atom": 31, "magnetic_order": "none"}, "notes_on_the_results": {"notes": ["Two bands meet at the valence top, to within 5 meV.", "HSE06 puts the conduction bottom at R, so the electrons' masses may differ from these."], "on_the_method": {"known_error": "We have no test on bands as narrow as its electrons', whose masses depend strongly on the functional, and whose real carriers often hop as small polarons."}}, "run_times": {"this_property": ["r²SCAN single point with band energies, 6 runs (5 atoms, 96 k-points): from 5 s (bands at 3 k-points) to 17 s (bands at 249 k-points) on 4 vCPUs (Intel Xeon), summing to 73 s.", "BoltzTraP2, band interpolation and Boltzmann transport (5 atoms, 7 bands, 462 irreducible k-points): 19 s on 4 vCPUs (AMD EPYC).", "Together these used 6.1 vCPU-minutes."]}}